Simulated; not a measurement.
{"formula": "SrMg6Ag4", "space_group": "P-6m2", "property": "orbital make-up of the electronic states", "method": {"name": "r²SCAN, with Löwdin's projections of the states", "program": "our DFT code", "known_error": "In our tests on 61 crystals, our DFT code and VASP agreed within 0.05 eV on a centre and 1 point on a share nine times in ten, but another choice of orbitals often changes a share by 10 to 60% of itself, and typically moves a centre by 0.1 eV, or by 0.3 for an early metal's d and 0.7 for a metal's p."}, "notes": ["Our DFT code projects the states on free atoms' orbitals, made orthogonal by Löwdin's method, and our own script averages over energy, so counts and shares are approximate.", "A shell's centre is the mean energy of the middle 80% of its filled states, over all its element's atoms, and its marks are the means around their 10% and 90% points. Its count includes its share of the bonds, so a formally empty shell has one too.", "Energies are from the Fermi level, and states are counted down to −12 eV. A shell may have gaps between its marks, so its centre is a mean and needn't be a level. Weight in a distant band can pull a mark far out, and the centre too.", "Densities of states are of both spins, and are converged to about 5%, except beside narrow peaks and in dips. Those at the Fermi level are averaged over about 0.1 eV, so beside a steep edge they take in its tail.", "The empty d shell of Sr is projected on for the shares, and not for the counts.", "The d shell of Sr is wide enough to take in part of the neighbours' states, so its weight at the Fermi level can be too high."], "caution": "Some of these results are doubtful; see the notes after them.", "values": {"filled_shells": {"Ag 4d": {"electrons_per_atom": 9.9, "centre_eV": -5.31, "lower_mark_eV": -5.8, "upper_mark_eV": -4.7}}, "states_at_the_fermi_level_per_eV_per_atom": 0.5, "mean_states_per_eV_per_atom_in_ranges_from_the_fermi_level": {"−1.5 to 0 eV": 0.36, "−0.3 to 0 eV": 0.43, "0 to 0.3 eV": 0.51, "0 to 1.5 eV": 0.37}, "shares_at_the_fermi_level_percent": {"Sr 4d": 20, "Ag 4d": 2, "the rest": 77}, "states_at_the_fermi_level_per_eV_per_atom_of_its_element": {"Sr 4d": 1.12, "Ag 4d": 0.031}}, "structure": {"cell": {"a": 7.889, "c": 4.513}, "sites": [["Sr", "1a", 0, 0, 0], ["Mg", "3j", 0.5331, 0.4669, 0], ["Mg", "3k", 0.2031, 0.7969, 0.5], ["Ag", "1c", "1/3", "2/3", 0], ["Ag", "3k", 0.7926, 0.2074, 0.5]], "relaxed_in": "r²SCAN", "starting_structure": "a calculated one from the Alexandria database"}, "ground_state": {"method": "r²SCAN", "program": "our DFT code", "energy_above_hull_meV_per_atom": 33, "magnetic_order": "none"}, "notes_on_the_results": {"notes": ["Within 1.5 eV of the Fermi level the density of states, per eV and atom and averaged over about 0.1 eV, is highest (0.53) at +0.15 eV. Within 1.5 eV of the Fermi level it is lowest (0.27) at +1.10 eV.", "The rest of the states lies in shells that aren't named, such as most elements' outer s, or in no orbital, as between the atoms. At the Fermi level it is so large that the named shells are a poor description. Most metals' empty p shells aren't projected on, so their neighbours' counts and shares take in part of that weight."]}, "run_times": {"this_property": ["Our DFT code, r²SCAN single point with density of states, 2 runs (11 atoms, 200 k-points, 1,500-point k-mesh for the density of states): 26 to 28 s each on 16 vCPUs (AMD EPYC).", "Of these, the runs added for the analysis of the shells (methods run: r²SCAN) used 7.5 vCPU-minutes.", "Of these, the runs added for the analysis of the Fermi level (methods run: r²SCAN) used 6.9 vCPU-minutes.", "A calculation may also rest on runs that weren't added for it."]}}